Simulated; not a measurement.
{"formula": "HfPt6Al", "space_group": "P4/mmm", "property": "plasma frequency and Fermi velocity", "method": {"name": "r²SCAN", "program": "The DFT code and BoltzTraP2 26.3.1", "known_error": "In our tests on 28 metals, its plasma frequencies missed the measured ones by 13% in the median and were mostly too high, most of all in the magnets Fe and FeSn, at 1.7 and 2.6 times the measured."}, "notes": ["BoltzTraP2 interpolated the bands from 1014 irreducible k-points. The sums over the Fermi surface are at 300 K, without spin–orbit coupling. The plasma frequency is Drude's, unscreened. All electrons are taken to have one mean free path λ, which isn't calculated. Correlations that make electrons heavier are left out."], "structure": {"cell": {"a": 3.961, "c": 7.856}, "sites": [["Hf", "1a", 0, 0, 0], ["Pt", "1c", 0.5, 0.5, 0], ["Pt", "1d", 0.5, 0.5, 0.5], ["Pt", "4i", 0, 0.5, 0.2552], ["Al", "1b", 0, 0, 0.5]], "relaxed_in": "r²SCAN", "starting_structure": "a calculated one from the Alexandria database"}, "values": {"plasma_frequency_eV": 3.52, "rms_fermi_velocity_1e5_m_per_s": 3.9, "resistivity_times_mean_free_path_1e-16_ohm_m2": 17.2, "lowest_plasma_frequency_eV": 3.4, "highest_plasma_frequency_eV": 3.58, "resistivity_times_mean_free_path_along_best_axis_1e-16_ohm_m2": 16.7, "resistivity_times_mean_free_path_along_worst_axis_1e-16_ohm_m2": 18.3}, "ground_state": {"method": "r²SCAN", "program": "dft", "energy_above_hull_meV_per_atom": 0, "magnetic_order": "none"}, "notes_on_the_results": {"notes": ["The plasma frequency is 3.58 eV in the ab plane and 3.40 along c, with a root mean square of 3.52. On their own k-mesh, these sums have 0.48 states per eV and atom at the Fermi level.", "The resistivity times λ is 16.7 × 10⁻¹⁶ Ω m² in the ab plane and 18.3 along c, with a harmonic mean of 17.2."]}, "run_times": {"this_property": ["r²SCAN single point with band energies, 2 runs (8 atoms, 384 k-points): 18 s (bands at 72 k-points) and 25 s (bands at 168 k-points) on 4 vCPUs (AMD EPYC).", "r²SCAN single point with band energies, 5 runs (8 atoms, 384 k-points): from 9 s (bands at 400 k-points) to 16 s (bands at 1,014 k-points) on 16 vCPUs (AMD EPYC), summing to 66 s.", "BoltzTraP2, band interpolation and Boltzmann transport, 4 runs (8 atoms, 8 bands): from 5 s (72 irreducible k-points) to 12 s (1,014 irreducible k-points) on 4 vCPUs (AMD EPYC), summing to 31 s.", "Together these used 23 vCPU-minutes."]}}